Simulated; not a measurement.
{"formula": "TiMnB4", "space_group": "P6/mmm", "property": "magnetocrystalline anisotropy and orbital moments", "method": {"name": "r²SCAN with spin–orbit coupling, in the projected form, by second variation, summed by tetrahedra", "program": "dft", "known_error": "On 20 ferromagnetic metals in our tests, given their measured structures and orders, it had the measured easy direction for 16 and the anisotropy constant within a factor of two for 10, but another order can reverse its sign. r²SCAN has no unique form for spins that can tilt. On 60 random magnets with small cells, in the DFT code but with smearing, older PAW data and coarser k-meshes, the spin–orbit part in its multicollinear form, which we trust less, differed from the projected form's by a median of 21%, and had the other sign for 6. In the projected form, second variation came within 10% of self-consistent runs for 56 of the 58 of those that had both."}, "notes": ["The anisotropy is for 0 K, and includes the dipolar energy. We haven't tested the orbital moments against measurements.", "The remaining notes are on the crystal's structure and ground state.", "r²SCAN can give a metal moments that are too large, or that the real one lacks, and can choose the wrong order."], "values": {"anisotropy_constant_MJ_per_m3": -0.67, "anisotropy_energy_meV_per_magnetic_atom": -0.2, "easy_plane_at_right_angles_to": "c", "direction_is_clear_of_the_k_point_error": true, "orbital_moments_μB": {"spins along c": {"Mn": 0.012}, "spins along a": {"Mn": 0.003}}}, "structure": {"cell": {"a": 3.015, "c": 6.215}, "sites": [["Ti", "1a", 0, 0, 0], ["Mn", "1b", 0, 0, 0.5], ["B", "4h", "1/3", "2/3", 0.2557]], "relaxed_in": "r²SCAN", "starting_structure": "a calculated one from the Open Quantum Materials Database"}, "ground_state": {"method": "r²SCAN", "program": "dft", "energy_above_hull_meV_per_atom": 2, "magnetic_order": "antiferromagnetic"}, "notes_on_the_results": {"notes": ["In the calculated order, spins are parallel out to 6.03 Å, and opposed in all of the Mn–Mn pairs at 6.21 Å and in all at 6.91 Å. The real crystal's pattern can be another.", "Spin–orbit coupling is added to the collinear state by second variation. In r²SCAN the spin moments within atomic spheres are Mn ±2.82 μB.", "The spins lie in the plane at right angles to c. Along c they cost 0.204 meV per magnetic atom more, so K = −0.67 MJ/m³, to within about 0.01 from the k-points and how they are summed.", "In meV per magnetic atom, the energy along a less that along c is made of −0.084 from spin–orbit coupling in second variation with smearing, +0.000 from removing the smearing and −0.120 from the dipolar fields between the atoms (without a sample's shape). Half the change in each element's spin–orbit energy is Ti −0.014, Mn −0.070, B +0.000. That splits what two elements cause together equally between them, and would add up to the first part if second order were exact.", "Orbital moments are means over a site's atoms, projected on orthogonalised (Löwdin) atomic orbitals, in second variation, and positive where parallel to the atom's spin.", "The dipolar part is summed over the spin density of the run without spin–orbit coupling. It leaves out each atom's field on itself, taking an atom to be all the points that lie nearest to it. With touching spheres as the atoms, it would be −0.121 meV per magnetic atom, in place of −0.120.", "In its projected form, r²SCAN sees the spin density only along the direction that is being tested, so a tilt of the spins away from that direction has no exchange field.", "The finest k-mesh has 3,456 points. The directions' energies are summed on it by tetrahedra, which have no smearing but converge more slowly with the k-mesh. The density, the spin and orbital moments and the elements' shares have a Gaussian smearing of 0.1 eV. The PAW data and the cutoff, of 528 eV, are the defaults of the DFT code."]}, "run_times": {"this_property": ["r²SCAN single point (12 atoms, 432 k-points, spin-polarised): 9 s on 4 vCPUs (Intel Xeon).", "NumPy and SciPy, dipolar sum over the spin density: 4 s on 4 vCPUs (Intel Xeon).", "r²SCAN single point with force-theorem magnetic anisotropy, continued from the converged state (12 atoms, 432 k-points, 3,456-point k-mesh for the non-self-consistent bands, spin-polarised): 86 s on 4 vCPUs (Intel Xeon).", "Together these used 6.6 vCPU-minutes."]}}